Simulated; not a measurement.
{"material": "Ta(110) on YOF(0001) (rhombohedral oxyfluoride structure)", "family": "metal films on oxides and halides", "design": {"metal": "Ta(110)", "substrate": "YOF(0001)"}, "interface": "Ta(110) on YOF(0001) (rhombohedral oxyfluoride structure)", "metal_structure": "bcc", "model": "A clean film on a clean face, at 0 K. It is strained to a common cell with at least six of its atoms to a layer, and never to a smaller one or a multiple of that, even where the two lattices match, so it usually meets the face at many different sites. The work of adhesion is the work to part them, or twice the metal's surface energy if that is less. The contact angle follows from it by the Young–Dupré equation.", "method": "r²SCAN+rVV10 with PAW at 450 eV, in the DFT code. The learned potential PET-MAD searched for the face's reconstruction and the film's placing, and DFT relaxed the lowest that it found, with the ceramic's lower half held and the film's outer layers rigid. There is no dipole correction. Each material's crystal and surface energy, and an insulator's band edges, were calculated once beforehand, and aren't among this design's timed runs.", "check_against_measurements": {"summary": "The work of adhesion was compared with published wetting, mostly read at second hand (Harding 1970, Ogino 1973, Li 1992, Gladkikh 2015, and others). Nearly all is of liquid drops, whose works were divided by 0.78, the median ratio of the liquids' measured tensions to the calculated surface energies. On 46 pairs, changes were 0.73 J/m² off, against 0.84 for predicting none, but changes of substrate alone were no better than predicting none, and Fe, Co and Ni on silica came out about 1 J/m² too low. So the least change is supported only for a change of metal. A single contact angle, fitted to all pairs, does better, at 0.60. Pairs that reacted in the laboratory were left out, though some are allowed here, such as Ti on MgO. The angle was not scored, and the height and the barrier are unchecked. Three pairs that were found later, on Y₂O₃ and BaTiO₃, were missed by 0.4 to 0.6 J/m², and leave those figures nearly as they are. Only 16 of the listed crystals were compared, so the rest are unchecked, as are films of Sb, Bi and compounds.", "properties": {"work of adhesion": {"bar": "missed, with an error in a change of 0.73 J/m² where at most 0.45 was allowed, and 73% of signs right where 80% were needed", "least_change_taken_as_resolved": "0.8 J/m²"}}, "failed": {"a work of adhesion's change between two substrates": "an error in a change of 0.68 J/m², against a bar of 0.45 and 0.60 for predicting no change"}}, "work_of_adhesion_J_per_m2": 0.62, "work_to_part_J_per_m2": 0.62, "work_to_part_before_sides_relax_J_per_m2": 0.89, "work_to_part_by_PET_MAD_J_per_m2": 0.57, "contact_angle_degrees": 142, "metal_surface_energy_J_per_m2": 2.86, "ceramic_surface_energy_mean_of_both_faces_J_per_m2": 0.68, "first_layer_above_highest_ceramic_atom_angstrom": 2.32, "first_layer_to_nearest_ceramic_atom": {"Ta–F": {"least_angstrom": 2.17, "mean_angstrom": 2.89}, "Ta–Y": {"least_angstrom": 3.76, "mean_angstrom": 3.83}, "Ta–O": {"least_angstrom": 4.21, "mean_angstrom": 4.34}}, "in_the_top_angstrom_of_a_cell_of_the_bare_face": "1 F", "area_angstrom2": 62.1, "film_principal_strains": [0.0155, -0.005], "angle_as_laid_between_film_shortest_in_plane_bond_and_face_shortest_repeat_degrees": 25.3, "k_mesh": [4, 3, 1], "electron_barrier_with_HSE06_edges_eV": 2.59, "ceramic_HSE06_gap_on_its_mesh_eV": 6.66, "barrier_range_over_the_middle_atoms_eV": 0.25, "barrier_definition": "The bulk's HSE06 conduction edge, lined up on the electrostatic potential at the slab's middle atoms, less the slab's r²SCAN+rVV10 Fermi level. The range is the span of those atoms' line-ups. That span is between single sites of a thin, relaxed slab, and isn't the mean's error. In 173 test designs the innermost atoms alone moved the mean by at most about 0.25 eV.", "bulk_HSE06_and_r2SCAN_edges_seconds_on_16_CPUs": 13, "crystals": ["YOF is indexed in R-3m, with a = 3.786 Å, c = 18.834 Å, as DFT relaxed it. It started from the Crystallography Open Database's entry 2106385, which PET-MAD relaxed first."], "structure_relaxed_by_PET_MAD": {"cell_angstrom": [[5.679, 3.279, 0.0], [-1.893, 9.836, 0.0], [0.0, 0.0, 31.767]], "elements": ["F", "F", "F", "F", "F", "Y", "Y", "Y", "Y", "Y", "O", "O", "O", "O", "O", "O", "O", "O", "O", "O", "Y", "Y", "Y", "Y", "Y", "F", "F", "F", "F", "F", "F", "F", "F", "F", "F", "Y", "Y", "Y", "Y", "Y", "O", "O", "O", "O", "O", "O", "O", "O", "O", "O", "Y", "Y", "Y", "Y", "Y", "F", "F", "F", "F", "F", "Ta", "Ta", "Ta", "Ta", "Ta", "Ta", "Ta", "Ta", "Ta", "Ta", "Ta", "Ta", "Ta", "Ta", "Ta", "Ta", "Ta", "Ta", "Ta", "Ta", "Ta", "Ta", "Ta", "Ta", "Ta", "Ta", "Ta", "Ta", "Ta", "Ta", "Ta", "Ta"], "positions_angstrom": [[-0.001, 6.556, 5.5], [1.892, 9.835, 5.5], [3.785, 13.114, 5.5], [1.892, 3.278, 5.5], [3.785, 6.556, 5.5], [1.892, 7.649, 6.562], [3.786, 10.928, 6.562], [-0.0, 10.928, 6.562], [3.786, 4.37, 6.562], [-0.0, 4.37, 6.562], [3.785, 8.742, 7.126], [-0.001, 8.742, 7.126], [1.892, 12.021, 7.126], [-0.001, 2.185, 7.126], [1.892, 5.464, 7.126], [1.893, 7.65, 8.813], [3.786, 10.928, 8.813], [-0.0, 10.928, 8.813], [3.786, 4.371, 8.813], [-0.0, 4.371, 8.813], [3.786, 8.743, 9.375], [-0.0, 8.743, 9.375], [1.893, 12.021, 9.375], [-0.0, 2.185, 9.375], [1.893, 5.464, 9.375], [-0.0, 6.558, 10.426], [1.893, 9.836, 10.426], [0.0, 0.0, 10.426], [1.893, 3.279, 10.426], [3.786, 6.558, 10.426], [3.779, 8.744, 11.852], [-0.005, 8.738, 11.854], [3.79, 2.2, 11.842], [-0.004, 2.182, 11.844], [1.91, 5.46, 11.841], [-0.014, 6.552, 12.836], [1.882, 9.828, 12.839], [3.794, 13.122, 12.847], [1.9, 3.284, 12.822], [3.797, 6.56, 12.845], [1.891, 7.622, 13.438], [3.756, 10.941, 13.44], [0.007, 10.94, 13.422], [3.8, 4.376, 13.474], [0.013, 4.371, 13.418], [-0.051, 6.534, 15.134], [1.846, 9.801, 15.149], [3.856, 13.124, 15.198], [1.873, 3.269, 15.135], [3.834, 6.606, 15.192], [1.892, 7.602, 15.664], [3.745, 10.945, 15.666], [0.035, 10.97, 15.668], [3.784, 4.368, 15.699], [0.047, 4.388, 15.665], [3.552, 8.994, 16.998], [0.102, 8.342, 17.02], [1.89, 12.066, 16.698], [-0.031, 2.156, 16.9], [1.925, 5.447, 16.689], [3.248, 9.376, 19.084], [3.4, 12.302, 19.414], [3.712, 15.222, 19.017], [3.929, 18.093, 19.462], [5.987, 11.182, 19.091], [6.31, 13.967, 19.456], [0.809, 13.54, 19.322], [1.028, 16.406, 19.414], [1.777, 8.639, 21.522], [2.022, 11.512, 21.582], [2.252, 14.378, 21.517], [2.476, 17.252, 21.565], [4.614, 10.278, 21.523], [4.852, 13.139, 21.565], [5.095, 16.02, 21.531], [5.332, 18.896, 21.585], [3.195, 9.467, 23.937], [3.432, 12.336, 23.937], [3.668, 15.204, 23.937], [3.905, 18.073, 23.937], [6.035, 11.106, 23.937], [6.271, 13.975, 23.937], [0.829, 13.565, 23.937], [1.066, 16.434, 23.937], [1.775, 8.647, 26.267], [2.012, 11.516, 26.267], [2.249, 14.385, 26.267], [2.485, 17.254, 26.267], [4.615, 10.286, 26.267], [4.852, 13.155, 26.267], [5.088, 16.024, 26.267], [5.325, 18.893, 26.267]]}, "structure_relaxed_by_DFT": {"cell_angstrom": [[5.679, 3.279, 0.0], [-1.893, 9.836, 0.0], [0.0, 0.0, 31.767]], "elements": ["F", "F", "F", "F", "F", "Y", "Y", "Y", "Y", "Y", "O", "O", "O", "O", "O", "O", "O", "O", "O", "O", "Y", "Y", "Y", "Y", "Y", "F", "F", "F", "F", "F", "F", "F", "F", "F", "F", "Y", "Y", "Y", "Y", "Y", "O", "O", "O", "O", "O", "O", "O", "O", "O", "O", "Y", "Y", "Y", "Y", "Y", "F", "F", "F", "F", "F", "Ta", "Ta", "Ta", "Ta", "Ta", "Ta", "Ta", "Ta", "Ta", "Ta", "Ta", "Ta", "Ta", "Ta", "Ta", "Ta", "Ta", "Ta", "Ta", "Ta", "Ta", "Ta", "Ta", "Ta", "Ta", "Ta", "Ta", "Ta", "Ta", "Ta", "Ta", "Ta"], "positions_angstrom": [[-0.001, 6.556, 5.5], [1.892, 9.835, 5.5], [3.785, 13.114, 5.5], [1.892, 3.278, 5.5], [3.785, 6.556, 5.5], [1.892, 7.649, 6.562], [3.786, 10.928, 6.562], [-0.0, 10.928, 6.562], [3.786, 4.37, 6.562], [-0.0, 4.37, 6.562], [3.785, 8.742, 7.126], [-0.001, 8.742, 7.126], [1.892, 12.021, 7.126], [-0.001, 2.185, 7.126], [1.892, 5.464, 7.126], [1.893, 7.65, 8.813], [3.786, 10.928, 8.813], [-0.0, 10.928, 8.813], [3.786, 4.371, 8.813], [-0.0, 4.371, 8.813], [3.786, 8.743, 9.375], [-0.0, 8.743, 9.375], [1.893, 12.021, 9.375], [-0.0, 2.185, 9.375], [1.893, 5.464, 9.375], [0.0, 6.558, 10.426], [1.893, 9.836, 10.426], [0.0, 0.0, 10.426], [1.893, 3.279, 10.426], [3.786, 6.558, 10.426], [3.784, 8.743, 11.796], [-0.001, 8.74, 11.797], [3.795, 2.202, 11.788], [-0.003, 2.183, 11.796], [1.913, 5.462, 11.788], [-0.006, 6.556, 12.825], [1.89, 9.829, 12.825], [3.804, 13.121, 12.838], [1.901, 3.282, 12.819], [3.803, 6.567, 12.838], [1.896, 7.626, 13.394], [3.767, 10.939, 13.394], [0.02, 10.94, 13.376], [3.798, 4.376, 13.426], [0.02, 4.382, 13.376], [-0.044, 6.546, 15.081], [1.861, 9.8, 15.083], [3.873, 13.128, 15.113], [1.856, 3.256, 15.082], [3.845, 6.619, 15.113], [1.898, 7.626, 15.647], [3.769, 10.94, 15.649], [0.041, 10.952, 15.652], [3.792, 4.373, 15.655], [0.04, 4.395, 15.653], [3.613, 8.922, 16.868], [0.078, 8.489, 16.88], [1.924, 12.066, 16.509], [-0.041, 2.154, 16.781], [1.949, 5.468, 16.509], [3.2, 9.412, 19.066], [3.368, 12.339, 19.278], [3.682, 15.218, 18.948], [3.908, 18.075, 19.367], [5.981, 11.139, 19.066], [6.272, 13.979, 19.364], [0.798, 13.549, 19.271], [1.03, 16.383, 19.276], [1.754, 8.639, 21.435], [2.009, 11.506, 21.505], [2.242, 14.383, 21.435], [2.451, 17.249, 21.479], [4.596, 10.273, 21.437], [4.83, 13.13, 21.479], [5.064, 16.012, 21.444], [5.314, 18.897, 21.505], [3.18, 9.459, 23.781], [3.417, 12.328, 23.781], [3.654, 15.197, 23.781], [3.89, 18.066, 23.781], [6.02, 11.098, 23.781], [6.256, 13.967, 23.781], [0.814, 13.558, 23.781], [1.051, 16.426, 23.781], [1.76, 8.639, 26.111], [1.997, 11.508, 26.111], [2.234, 14.377, 26.111], [2.47, 17.246, 26.111], [4.6, 10.279, 26.111], [4.837, 13.148, 26.111], [5.073, 16.017, 26.111], [5.31, 18.886, 26.111]]}, "run_times": ["search of a film's placings with PET-MAD (92 atoms): 52 s on 16 vCPUs (AMD EPYC).", "r²SCAN+rVV10 relaxation of a slab, 5 runs (32 to 92 atoms): 47 to 316 s each on 16 vCPUs (AMD EPYC, Intel Xeon).", "r²SCAN+rVV10 levels of a slab (92 atoms): 59 s on 16 vCPUs (AMD EPYC)."]}